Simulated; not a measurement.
{"formula": "Ir2TiAl", "space_group": "I4/mmm", "property": "phonon spectrum", "method": {"name": "harmonic phonons by finite displacements in r²SCAN", "program": "The DFT code for the forces and phonopy 4.13 for the interpolation, with our own scripts for the force constants and sums", "known_error": "In our tests on crystals that r²SCAN makes metals without moments, the entropy at 298 K was typically 2% from the measured one and at worst 13% too low (13 crystals), the highest optical frequency at Γ, without any longitudinal shift, typically 4% and at worst 14% (14), and the zone's boundary wasn't tested."}, "notes": ["The force constants are from frozen waves at 10 distinct wavevectors, on a superlattice that is at least 11 Å across.", "The electrons are smeared by 0.15 eV, which weakens any anomaly that comes from the Fermi surface.", "The sums over the modes are given whether or not the crystal survives to each temperature, and leave out anharmonicity, thermal expansion and the electrons' part.", "The k-points can move a metal's low modes far: in our tests a denser mesh raised one by half in one metal, and made a large imaginary one real in another.", "An instability that the Fermi surface causes between the calculated wavevectors could be missed, as could a weak one to a uniform strain.", "The Debye temperature is that of a Debye spectrum with the same mean frequency, and can lie far from the usual one, which rests on the sound waves.", "The dispersion's lines are in the reciprocal axes of the conventional cell, and run from Γ up to the wave that doubles the primitive cell. A point with * is interpolated, which is least sure for the lowest branches, and can make a real mode imaginary.", "Wavevectors q are in the reciprocal axes of the conventional cell.", "The values leave out spin–orbit coupling."], "structure": {"cell": {"a": 4.109, "c": 6.745}, "sites": [["Ir", "4d", 0, 0.5, 0.25], ["Ti", "2a", 0, 0, 0], ["Al", "2b", 0, 0, 0.5]], "relaxed_in": "r²SCAN", "starting_structure": "a calculated one from the Open Quantum Materials Database"}, "values": {"has_imaginary_modes": false, "highest_frequency_cm-1": 404, "optical_frequencies_at_gamma_cm-1": [126, 178, 178, 217, 217, 224, 282, 344, 344], "frequencies_at_zone_boundary_cm-1": {"q = (1/2, 0, 1/2)": [61, 89, 125, 138, 142, 153, 238, 258, 284, 286, 309, 323], "q = (0, 0, 1)": [76, 76, 105, 123, 167, 167, 219, 233, 233, 333, 333, 388], "q = (1/2, 1/2, 0)": [85, 101, 114, 115, 121, 181, 202, 212, 240, 288, 346, 404]}, "dispersion_cm-1": {"(ζ, 0, 0)": {"ζ = 0": [0, 0, 0, 126, 178, 178, 217, 217, 224, 282, 344, 344], "ζ = 1/4*": [60, 69, 97, 116, 161, 166, 228, 238, 266, 283, 331, 335], "ζ = 1/2": [94, 98, 121, 132, 136, 159, 238, 261, 281, 292, 312, 331], "ζ = 3/4*": [93, 98, 103, 111, 156, 172, 229, 247, 249, 320, 338, 349], "ζ = 1": [76, 76, 105, 123, 167, 167, 219, 233, 233, 333, 333, 388]}, "(ζ, ζ, 0)": {"ζ = 0": [0, 0, 0, 126, 178, 178, 217, 217, 224, 282, 344, 344], "ζ = 1/8*": [38, 44, 79, 120, 169, 172, 218, 226, 257, 283, 331, 346], "ζ = 1/4": [74, 81, 108, 136, 147, 151, 218, 232, 279, 286, 341, 348], "ζ = 3/8*": [89, 106, 110, 119, 124, 170, 215, 230, 238, 287, 347, 388], "ζ = 1/2": [85, 101, 114, 115, 121, 181, 202, 212, 240, 288, 346, 404]}, "(0, 0, ζ)": {"ζ = 0": [0, 0, 0, 126, 178, 178, 217, 217, 224, 282, 344, 344], "ζ = 1/4*": [35, 35, 48, 118, 177, 177, 218, 218, 239, 300, 342, 342], "ζ = 1/2": [60, 60, 79, 106, 174, 174, 221, 221, 235, 338, 338, 354], "ζ = 3/4*": [72, 72, 103, 109, 170, 170, 224, 228, 228, 335, 335, 383], "ζ = 1": [76, 76, 105, 123, 167, 167, 219, 233, 233, 333, 333, 388]}}, "density_of_states": {"bin_width_cm-1": 25, "percent_of_modes": [0, 2, 4, 11, 12, 10, 11, 0, 5, 14, 5, 6, 4, 10, 3, 1, 0]}, "mean_frequency_cm-1": 200, "mean_frequency_by_element_cm-1": {"Ir": 124, "Ti": 253, "Al": 298}, "debye_temperature_of_the_mean_frequency_K": 383, "widest_gap_cm-1": 21, "branch_groups": [{"branches": 6, "range_cm-1": [0, 181], "kinetic_energy_percent": {"Ir": 95}}, {"branches": 6, "range_cm-1": [202, 404], "kinetic_energy_percent": {"Al": 48, "Ti": 47}}], "zero_point_energy_meV_per_atom": 37.1, "vibrational_free_energy_meV_per_atom": {"50 K": 37, "100 K": 34, "200 K": 17, "298 K": -10, "600 K": -133, "1000 K": -356}, "vibrational_entropy_J_per_K_mol_atoms": {"50 K": 2.9, "100 K": 9.5, "200 K": 21.6, "298 K": 30.3, "600 K": 46.9, "1000 K": 59.5}, "isochoric_heat_capacity_J_per_K_mol_atoms": {"50 K": 5.9, "100 K": 13.7, "200 K": 20.6, "298 K": 22.8, "600 K": 24.4, "1000 K": 24.7}, "isochoric_specific_heat_at_298_K_J_per_g_K": 0.198, "mean_on_site_force_constant_N_per_m": {"Ir": 198, "Ti": 191, "Al": 147}, "rms_displacement_along_one_axis_at_298_K_Å": {"Ir": 0.067, "Ti": 0.067, "Al": 0.073}, "rms_displacement_along_one_axis_at_0_K_Å": {"Ir": 0.029, "Ti": 0.04, "Al": 0.048}, "rms_displacement_by_axis_at_298_K_Å": {"Ir": {"c": 0.083, "perpendicular to c": 0.057}, "Ti": {"c": 0.069, "perpendicular to c": 0.066}, "Al": {"c": 0.081, "perpendicular to c": 0.069}}}, "ground_state": {"method": "r²SCAN", "program": "dft", "energy_above_hull_meV_per_atom": 0, "magnetic_order": "none"}, "notes_on_the_results": {"notes": ["The zone's boundary is listed only where a wave doubles the cell. The softest mode there has 90% of its kinetic energy on Ir, and moves the atoms mostly along c."]}, "run_times": {"this_property": ["r²SCAN single point, 29 runs: from 13 s (4 atoms, 3,072 k-points) to 3.4 min (16 atoms, 768 k-points) on 16 vCPUs, summing to 25 min.", "phonopy, phonon spectrum and thermal properties from given force constants (4 atoms): 1 s on 4 vCPUs (AMD EPYC).", "phonopy, phonon density of states from given force constants (4 atoms): 1 s on 4 vCPUs (AMD EPYC).", "phonopy, phonon dispersion from given force constants (4 atoms): 1 s on 4 vCPUs (AMD EPYC).", "Together these used 6.6 vCPU-hours."]}}